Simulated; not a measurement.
{"formula": "In5GaF8", "space_group": "I-4", "property": "band gap", "method": {"name": "HSE06, without phonons or spin–orbit coupling, but for the values that name the coupling", "program": "dft", "known_error": "In our tests on 31 oxides and halides of Zn, Cd, Ga, In, Ge, Sn or Sb, HSE06's gap was nearly always narrower than the measured one, by 0.55 eV on average."}, "notes": ["HSE06's band edges were sought on its k-mesh, at points where the ground state's bands lie at or near their edges, and where its own levels pointed to a narrower gap. So a place that symmetry doesn't fix is usually taken from those bands, and is only rough.", "Coordinates of k are in the reciprocal axes of the conventional cell."], "values": {"band_gap_eV": 3.11, "gap_type": "indirect", "valence_top_at": "near k = (0.69, 0.2, 0)", "conduction_bottom_at": "zone-boundary point k = (0.5, 0, 0.5)", "least_direct_gap_eV": 3.17, "least_direct_gap_at": "zone-boundary point k = (0.5, 0, 0.5)", "band_gap_with_spin_orbit_eV": 3.1}, "structure": {"cell": {"a": 7.323, "c": 10.393}, "sites": [["In", "2a", 0, 0, 0], ["In", "8g", 0.0167, 0.2429, 0.6229], ["Ga", "2c", 0, 0.5, 0.25], ["F", "8g", 0.0144, 0.3103, 0.8444], ["F", "8g", 0.0713, 0.313, 0.1532]], "relaxed_in": "r²SCAN", "starting_structure": "a calculated one from the Alexandria database"}, "ground_state": {"method": "r²SCAN", "program": "dft", "energy_above_hull_meV_per_atom": 87, "band_gap_eV": 2.62, "magnetic_order": "none"}, "notes_on_the_results": {"notes": ["The gap with spin–orbit coupling is HSE06's, less the 0.01 eV that the coupling takes from the gap in r²SCAN on this structure."]}, "run_times": {"this_property": ["HSE06 single point with band energies (14 atoms, 4×4×4 k-mesh, bands at 1 k-point): 63 s on 16 vCPUs (AMD EPYC).", "r²SCAN+SOC single point with band energies (14 atoms, 4×4×4 k-mesh, with a search for the band edges over many further k-points): 33 s on 16 vCPUs (AMD EPYC).", "Together these used 26 vCPU-minutes.", "Of these, the runs added for a study of the band edges with spin–orbit coupling (methods run: r²SCAN+SOC) used 8.8 vCPU-minutes.", "A calculation may also rest on runs that weren't added for it."]}}